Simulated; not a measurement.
{"title": "the dangling bond of (*Ge)₂(*GeH)Ge• taking F from HF, on Ge(100)-(2×1), with one H on each dimer atom", "sort": "a dangling bond's halogenation", "process": "chemical etching, by neutral molecules or atoms in a vacuum, with no ions, light or solvent", "equation": "(*Ge)₂(*GeH)Ge• + HF(g) → (*Ge)₂(*GeH)GeF + H(g)", "notation": "A star marks an atom that is bound to the rest of the solid, a dot a dangling bond, and (g) one molecule or atom in the gas.", "surface": "Ge(100)-(2×1), with one H on each dimer atom. On the reacting Ge atom, H was taken off, which leaves a dangling bond.", "molecules": ["HF, hydrogen fluoride"], "series": [{"series": "A dangling bond takes a halogen from a molecule (the surface: Ge(100)-(2×1), with one H on each dimer atom; the site: 1; the atom's end groups: none; the atom's bonds to the solid: 3)", "what_changes": "the etchant", "here": "HF"}, {"series": "A dangling bond takes a halogen from a molecule (the etchant: HF; the atom's end groups: none; the atom's bonds to the solid: 3)", "what_changes": "the surface and its site", "here": "Ge(100)-(2×1), with one H on each dimer atom; site 1; (*Ge)₂(*GeH)Ge"}], "method": {"slab": "The slab was cut from the bulk crystal, with 7 atomic layers and an H-capped back. The lowest 2 layers and their H are held. For this record DFT relaxed all but the 32 held atoms of the slab's 79 (Ge₅₆H₂₃), in a periodic cell of 11.31 by 11.31 Å at 90° (1.28 nm²) that is 22.5 Å high. The cell's sides and the held atoms' places were set beforehand, with our DFT code, another plane-wave PAW code.", "dft": "Plane-wave PAW DFT in VASP 6.6.1, with a cutoff of 500 eV, a 2×2 mesh of k-points shifted from Γ by 0.5 and 0.5 of a step, Gaussian smearing of 0.01 eV and a dipole correction. Each gas is one molecule in a box, at the same cutoff. The PAW datasets are VASP's F_GW_new, Ge_GW, Ge_d and H_GW, whose projectors are applied in real space on slabs. Of an element's two, the one with the d shell as valence is for its atoms in the bonds that the search named, those that leave, those bound to N, O or F before the step, and a gas's. Structures were converged on r²SCAN+rVV10's own forces, to 0.045 eV/Å unless a doubt says otherwise, by our optimiser, in which a learned potential only chooses the next point. Each energy is then a single point from a fresh start, with its total moment held at a whole number. Where a closed shell on a slab had orbitals that polarise easily, or a narrow gap, a start with opposed moments was tried too, and a triplet if that won, if the gap was narrow or, in r²SCAN+rVV10, if one atom had filled and empty levels close together. A molecule with a small gap was tried at other total moments. Other methods began from r²SCAN+rVV10's moments, and on a slab kept an open shell's total. The lowest state is given, and that search can miss a lower one. The values in HSE06-D3(BJ), rev-vdW-DF2 and RPBE are such single points on r²SCAN+rVV10's structures, and not those methods' own minima or saddles. RPBE has no dispersion term, so can put a state that dispersion binds, as it does a large adsorbed molecule, far too high. Short launches in RPBE start each run, seed its spins, and print the charges of r²SCAN+rVV10's orbitals, which they then hold still. Their energies and forces, of which VASP can warn, aren't used. HSE06's exact exchange is on VASP's coarser grid (PRECFOCK = Fast), which by an estimate puts about 1% of such cases off by 0.02 to 0.05 eV, or over 10% of a small value.", "search": "Paths were searched with the potential PET-MAD (PET-MAD-S 1.6, learned from r²SCAN without spin), with D3(BJ) added. From 1 choice of reacting atoms it relaxed 240 poses with the bonds half made, tried to climb from 48 of them to saddles, and drove the bonds from 78 other starts, and found 0 paths. A path, or another reaction altogether, may exist. Beside those counts, a second search from 40 new starts, with another learned potential, offered DFT no further path. The lowest product was also sought by a second search, from new starts.", "zero_point_terms": "They are harmonic, from the vibrations of 7 atoms at and around the reacting bonds, with all the others held. DFT's are from central differences of 0.03 Å, which soften the turning of an X–H, so that a free H₂'s or HF's reads up to about 200i cm⁻¹. "}, "known_errors": ["For five abstractions of H from silanes and germane by H or Br atoms in the gas, whose measured activation energies are 0.03 to 0.22 eV, r²SCAN+rVV10 and HSE06-D3(BJ) gave no barrier, and CCSD(T) on r²SCAN+rVV10's paths was 67% too low, so all missed our mark. These checks, and any counts of repeated searches, are from calculations in our DFT code, another code. The quickest 26 of 28 steps that were searched afresh in both codes had the same sort of outcome, though in one a search found only a part of the path. Their r²SCAN+rVV10 barriers and other energies differed by a mean 0.018 eV (under 2%), and by at most 0.05 eV but for two reaction energies (0.13 and 0.28 eV), whose searches probably found different products. The other 2 weren't compared.", "In a random 44 steps with a whole barrier, a harder search from another seed moved that by a mean 0.04 eV (3%), and lowered no highest saddle by over 0.05 eV, but in two it found only a barrier 0.3 or 0.5 eV (5 or 48%) higher. Of eight with a partial or stray path, it lowered one by 1.05 eV (75% of those barriers' mean). Of 11 with no barrier, it gave a saddle in one. ", "Energies are electronic ones, extrapolated to no smearing, with no zero-point, thermal or entropy terms and no spin–orbit coupling. They hold for this slab and coverage, and the slab's size wasn't varied for this case."], "doubts": ["Semilocal DFT spreads an unpaired electron too widely, which usually lowers a radical's barriers, and can remove them."], "reacting_bonds": {"mechanism_searched": "The reacting Ge atom takes F from the molecule, whose rest leaves as a radical. Its taking H instead wasn't searched, and may be easier.", "where_the_product's_search_began": "directly", "bonds_to_form": ["Ge49–F80"], "bonds_to_break": ["F80–H81"]}, "outcome": "No path for this step was found, so the barrier is unknown. The search ended thus: “The search with the potential found no path.” The product is the lowest that a separate search with the potential found, relaxed by DFT.", "values": [{"quantity": "barrier", "definition": "No path was found.", "eV": null}, {"quantity": "reaction energy", "definition": "The energy of the products apart less that of the reactants apart. It's negative where the step releases energy.", "eV": {"r²SCAN+rVV10": 1.11, "HSE06-D3(BJ)": 1.17, "rev-vdW-DF2": 1.27, "RPBE": 1.29}, "agreement": "The slab's 3 methods with dispersion agree on the sign, and span 0.16 eV, or 14% of r²SCAN+rVV10's value. RPBE, without dispersion, has the same sign as r²SCAN+rVV10.", "zero_point_term_to_add_eV": {"r²SCAN+rVV10": -0.19}}], "states": {"about": "All of these are r²SCAN+rVV10's, unless a key names another method. An atom's number is its place in the cell, and a bonded neighbour is any atom within about 1.3 times the sum of the covalent radii, which at a saddle can be a mere contact. Stiff vibrations are the harmonic ones above 1300 cm⁻¹, of the atoms around the reacting bonds alone. An atom's moment is that within its Voronoi cell. A slab's gap and edges are those of the whole thin slab at its k-points, surface states and underside included, so they aren't the material's own. Those points omit Γ, so they can overstate even the slab's gap, and serve only to compare states. Where a molecule has no bound empty level, its LUMO is a state of its box. The dipole is the whole cell's, and is positive where its positive end is on top. Bader's charges are left out where their basins were doubtful, and on a slab with covalent bonds between like atoms, where their signs can mislead. Hirshfeld's are on another scale, and are usually several times smaller. ", "in_order": [{"state": "the surface before the step", "is": "a minimum", "stiff_vibrations_per_cm": [2075], "bonded_neighbours_Å": {"Ge49": "Ge42 2.46, Ge41 2.46, Ge52 2.52"}, "hirshfeld_charges_e": {"Ge49": 0.02}, "moments_muB": {"cell": 1.0, "Ge49": 0.58}, "gap_eV": {"r²SCAN+rVV10": 0.75, "HSE06-D3(BJ)": 1.09}, "band_edges_from_the_vacuum_eV": {"r²SCAN+rVV10": {"highest_filled": -4.94, "lowest_empty": -4.19}, "HSE06-D3(BJ)": {"highest_filled": -5.12, "lowest_empty": -4.03}}, "dipole_e_Å": -0.04}, {"state": "the arriving gas", "is": "a molecule of HF", "lengths_Å": {"F80–H81": 0.92}, "stiff_vibrations_per_cm": [4055], "bonded_neighbours_Å": {"F80": "H81 0.92", "H81": "F80 0.92"}, "hirshfeld_charges_e": {"F80": -0.22, "H81": 0.22}, "homo_lumo_gap_eV": {"r²SCAN+rVV10": 9.72, "HSE06-D3(BJ)": 10.73}}, {"state": "the surface after the step", "is": "a minimum", "lengths_Å": {"Ge49–F80": 1.77}, "stiff_vibrations_per_cm": [2087], "bonded_neighbours_Å": {"Ge49": "F80 1.77, Ge42 2.45, Ge41 2.45, Ge52 2.51", "F80": "Ge49 1.77"}, "hirshfeld_charges_e": {"Ge49": 0.18, "F80": -0.26}, "gap_eV": {"r²SCAN+rVV10": 1.39, "HSE06-D3(BJ)": 1.75}, "band_edges_from_the_vacuum_eV": {"r²SCAN+rVV10": {"highest_filled": -5.22, "lowest_empty": -3.83}, "HSE06-D3(BJ)": {"highest_filled": -5.41, "lowest_empty": -3.66}}, "dipole_e_Å": -0.24}, {"state": "the leaving gas", "is": "an atom of H", "bonded_neighbours_Å": {"H81": "none"}, "hirshfeld_charges_e": {"H81": 0.0}, "moments_muB": {"molecule": 1.0, "H81": 1.0}}]}, "structures": {"about": "Positions in Å of the reacting groups and the atoms that hold them, with the vacuum along +z. The minima and saddles are r²SCAN+rVV10's. The slab is periodic in its plane, so two bonded atoms may be printed a cell apart.", "the surface before the step": "Ge41 4.32 4.17 14.02; Ge42 7.14 6.99 14.03; Ge49 6.18 5.13 15.32; Ge52 7.96 3.35 15.29", "the surface after the step": "Ge41 4.29 4.15 14.02; Ge42 7.16 7.02 14.02; Ge49 6.20 5.11 15.22; Ge52 7.98 3.34 15.29; F80 5.77 5.54 16.87"}, "run_times": ["r²SCAN+rVV10 relaxation in VASP, with the learned potential PET-MAD choosing the steps, 4 runs (79 to 80 atoms): 546 to 788 s each on 32 vCPUs (AMD EPYC, Intel Xeon).", "r²SCAN+rVV10 single point in VASP, after a rough start in RPBE, 4 runs (79 to 80 atoms): 517 to 831 s each on 32 vCPUs (AMD EPYC, Intel Xeon).", "search for the step's paths with the learned potential PET-MAD and D3(BJ), 2 runs (81 atoms): 1,135 to 5,842 s each on 16 vCPUs (AMD EPYC).", "starts for a second search with the learned potential PET-MAD and D3(BJ), 2 runs (81 atoms): 206 to 257 s each on 8 vCPUs (AMD EPYC).", "searches for saddles and their ends with a learned potential, and not DFT, 2 runs (81 atoms): 15 to 59 s each on one shared H100.", "search for the lowest product with the learned potential PET-MAD and D3(BJ) (81 atoms): 67 s on 16 vCPUs (Intel Xeon).", "r²SCAN+rVV10 relaxation of a molecule in VASP, with the learned potential PET-MAD choosing the steps, 2 runs (1 to 2 atoms): 103 to 112 s each on 8 vCPUs (AMD EPYC).", "r²SCAN+rVV10 single point of a molecule in VASP, after a rough start in RPBE, 2 runs (1 to 2 atoms): 94 to 146 s each on 8 vCPUs (AMD EPYC).", "first guesses at the step's saddles with the learned potential PET-MAD and D3(BJ) (81 atoms): 249 s on 16 vCPUs (AMD EPYC).", "relaxations with a learned potential, and not DFT (80 atoms): 8 s on one shared H100.", "checks of the proposed structures with the learned potential PET-MAD and D3(BJ) (81 atoms): 19 s on 8 vCPUs (Intel Xeon).", "rev-vdW-DF2 single point of a molecule in VASP, after a rough start in RPBE, 2 runs (1 to 2 atoms): 34 to 72 s each on 8 vCPUs (AMD EPYC).", "RPBE single point of a molecule in VASP, after a rough start in RPBE, 2 runs (1 to 2 atoms): 20 to 32 s each on 8 vCPUs (AMD EPYC, Intel Xeon).", "HSE06-D3(BJ) single point of a molecule in VASP, after a rough start in RPBE, 2 runs (1 to 2 atoms): 30 to 55 s each on 8 vCPUs (AMD EPYC).", "rev-vdW-DF2 single point in VASP, after a rough start in RPBE, 2 runs (79 to 80 atoms): 246 to 521 s each on 16 vCPUs (AMD EPYC).", "RPBE single point in VASP, after a rough start in RPBE, 2 runs (79 to 80 atoms): 155 to 265 s each on 16 vCPUs (Intel Xeon).", "HSE06-D3(BJ) single point in VASP, after a rough start in RPBE, 2 runs (79 to 80 atoms): 591 to 1,142 s each on 32 vCPUs (AMD EPYC).", "r²SCAN+rVV10 force constants by finite differences in VASP, 2 runs (79 to 80 atoms): 2,846 to 4,771 s each on 32 vCPUs (AMD EPYC, Intel Xeon).", "r²SCAN+rVV10 force constants by finite differences in VASP, 2 runs (1 to 2 atoms): 263 to 307 s each on 8 vCPUs (AMD EPYC)."]}